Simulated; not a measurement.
{"formula": "BaPdAl", "space_group": "Pbcm", "property": "optical response and colour of a metal", "method": {"name": "r²SCAN", "program": "dft", "known_error": "In our tests on 21 metals, its reflectance near 633 nm missed the measured one by 4 percentage points in the median, but by 19 to 28 in copper, TiN and AuAl₂, and in an earlier test by 38 in VN."}, "notes": ["The spectrum is that of independent particles, without local fields or spin–orbit coupling. The free electrons' damping isn't calculated, but taken as 0.1 eV. The transitions between bands are smeared by 0.1 eV, and their lifetimes, which would smooth peaks and dips, are left out.", "A reflectance is a flat surface's at normal incidence, and the colour is that of its mirror reflection in daylight. They and ε are means over polarisations. The film is free-standing and has that mean ε, and the sunlight is AM1.5G. The sphere is far smaller than the wavelength, and a value for a range is a mean over photon energy.", "The lowest plasmon is taken as the first energy at which ε₁ rises through zero with an ε₂ under 2, or under 5 if that zero is sharp. The strongest peak of energy loss can lie far higher. Over 8 eV ε₁ often grazes zero, so the plasmon can be many eV wide, and another zero could have counted. Its energy hasn't been tested against measurement."], "caution": "The crystal's structure or ground state is in some doubt; see the notes after the results.", "structure": {"cell": {"a": 6.578, "b": 8.02, "c": 5.713}, "sites": [["Ba", "4d", 0.1426, 0.0854, 0.25], ["Pd", "4d", 0.3882, 0.4803, 0.25], ["Al", "4c", 0.5799, 0.25, 0]], "relaxed_in": "r²SCAN", "starting_structure": "a calculated one, made by putting other elements into a structure from the Materials Project or the Crystallography Open Database and relaxing it with the learned potential PET-OMat"}, "values": {"unscreened_plasma_energy_of_free_electrons_eV": 2.82, "least_unscreened_plasma_energy_over_polarisations_eV": 1.64, "polarisation_of_plasmon_and_onset": "along b", "lowest_plasmon_eV": 8.79, "interband_onset_eV": null, "reflectance_percent": {"450 nm": 49, "550 nm": 59, "633 nm": 60, "650 nm": 60}, "permittivity_at_633_nm": {"ε1": -4.7, "ε2": 19}, "interband_ε2": {"0.5 eV": 39, "0.75 eV": 31, "1 eV": 28, "1.25 eV": 24, "1.5 eV": 25, "2 eV": 18, "3 eV": 8.6, "5 eV": 4.8}, "plasmonic_quality_−ε1/ε2_at_633_nm": 0.24, "colour_CIELAB": {"L*": 81, "a*": -2, "b*": 9, "C*": 9}, "sunlight_absorbed_by_an_opaque_piece_percent": 44, "daylight_through_a_10_nm_film_percent": 29, "width_of_hyperbolic_range_eV": 0.0, "absorption_of_a_small_sphere_in_water_um2_per_um3": {"400 to 700 nm": 23, "700 to 1350 nm": 4.8}, "mean_interband_ε2_from_800_to_2500_nm": 28}, "ground_state": {"method": "r²SCAN", "program": "dft", "energy_above_hull_meV_per_atom": 34, "magnetic_order": "none"}, "notes_on_the_results": {"notes": ["The free electrons' plasma energy is 2.82 eV (1.6 along a, 3.7 along b and 2.7 along c). The plasmon is given for light polarised along b, where the crystal conducts best. With the transitions between bands, the lowest plasmon lies at 8.79 eV, where that polarisation's ε₁ rises through zero and ε₂, with the free electrons' part, is 1.7.", "For light polarised along b, the ε₂ of the transitions between bands is already over 1 at 0.3 eV, the lowest energy that is looked at, so no onset is given. A clear window, in which it stays under 1 just above the plasmon, is looked for only where the plasmon lies under 5 eV.", "At 633 nm, by axis, ε is 5.8 + 20i along a, −13 + 20i along b and −7.1 + 18i along c. Depending on the polarisation, it reflects 50% along a, 68% along b and 61% along c, a contrast of 18 points.", "The absorption of a small sphere of it in water has no strong, clear peak between 0.5 and 5 eV, but rises to 98 μm² per μm³ by 5 eV. The sphere's plasmon needs ε₁ near −3.5 and a small ε₂.", "From 0.3 eV, the lowest energy that is looked at, to 2.23 eV, ε₁ is negative for one polarisation and positive for another, and that is the widest of several such stretches. But to count as hyperbolic it has to be larger in size than ε₂ in both, and no such range is 0.05 eV wide. Within that stretch it comes nearest at 0.57 eV, where ε is 11 + 26i along a, −21 + 47i along b and −6.8 + 42i along c.", "The remaining notes are on the crystal's structure and ground state.", "Another structure of this formula, one built by analogy with a form of BaPdGa, in space group P2_13, lies 32 meV per atom below the crystal."]}, "run_times": {"this_property": ["r²SCAN single point with independent-particle optics (12 atoms, 200 k-points, 100-point k-mesh for the optics, 187 bands, k·p interpolation between the k-points): 2.1 min on 4 vCPUs (Intel Xeon)."]}}